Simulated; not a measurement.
{"formula": "TiTa3N4", "space_group": "Pm-3m", "property": "surface energy and work function", "of": {"face": "(2 2 1)", "terminations": ["2 Ta (out of Ta2N2), with TiTaN2 at 0.73 Å beneath it as cut", "2 N (out of Ta2N2), with TiTaN2 at 0.73 Å beneath it as cut"]}, "method": {"name": "r²SCAN on a slab", "program": "dft", "known_error": "In our r²SCAN tests, work functions were 0.2 eV too low on average and up to 0.7 (37 faces of 16 crystals), and five elements' mean surface energies within 21% of measurement; compounds' are untested."}, "notes": ["The surface stress is rough: in our test on one face of a metal, it went from 0.8 to 1.9 N/m with the mesh and the thickness.", "The cut shares one plane's atoms unevenly between the two sides, and a face that ends in a whole plane can have very different values.", "The cut breaks 26.3 Ta–N (2.18 Å), 21.0 Ta–Ta (3.08 Å), 21.0 Ti–Ta (3.08 Å) and 8.8 Ti–N (2.18 Å) bonds per nm², for the two new faces together.", "The slab's two sides differ, so its energy and stress are their means, and any pair of numbers is in the order of the terminations.", "The slab is bare and stoichiometric. A learned potential (PET-OMat) chose its cut and starting positions, from which r²SCAN relaxed it, with its middle held. A reconstruction may have been missed, and no other thickness was tried.", "The values leave out spin–orbit coupling."], "caution": "Some of these results are doubtful; see the notes after them.", "values": {"mean_surface_energy_J_per_m2": 2.15, "work_function_eV": [4.64, 4.33], "mean_tensile_surface_stress_averaged_over_directions_N_per_m": 1.2, "outer_atoms_move_out_from_slab_middle_A": [{"Ta": -0.22}, {"N": -0.21}]}, "structure": {"cell": {"a": 4.361}, "sites": [["Ti", "1a", 0, 0, 0], ["Ta", "3c", 0, 0.5, 0.5], ["N", "1b", 0.5, 0.5, 0.5], ["N", "3d", 0.5, 0, 0]], "relaxed_in": "r²SCAN", "starting_structure": "an ordered model of a disordered alloy, made by putting other elements into a structure from the Materials Project or the Crystallography Open Database and relaxing it with the learned potential PET-OMat", "slab": {"atoms": 64, "thickness_A": 11.6, "surface_cell": {"a": 6.17, "b": 9.75, "gamma": 71.6}}}, "ground_state": {"method": "r²SCAN", "program": "dft", "energy_above_hull_meV_per_atom": 265, "magnetic_order": "none"}, "notes_on_the_results": {"notes": ["Relaxed in a learned potential, the crystal itself gains a little by distorting, which may have lowered this surface energy by up to 0.19 J/m².", "Another cut of this face gives 2.18 J/m², as the mean of its two sides."]}, "run_times": {"this_property": ["The learned potential PET-OMat, first guess at the structure, which DFT may not use (8 atoms): 8 s on 4 vCPUs (AMD EPYC).", "The learned potential PET-OMat, screening and relaxations of candidate slabs, 4 runs (at most 112 atoms): from 30 s to 53 s (both of those: 1 face) on 16 vCPUs, summing to 2.8 min.", "r²SCAN relaxation in a fixed cell, 7 runs (cell with vacuum): from 46 s (40 atoms, 36 k-points, 11 steps) to 3.4 min (64 atoms, 36 k-points, 11 steps) on 16 vCPUs (AMD EPYC), summing to 14 min.", "r²SCAN single point, 7 runs (cell with vacuum): from 25 s (40 atoms, 81 k-points) to 2.1 min (64 atoms, 81 k-points) on 16 vCPUs (AMD EPYC), summing to 9.2 min.", "r²SCAN single point, 3 runs (8 atoms): from 32 s (2,106 k-points) to 67 s (2,664 k-points) on 4 vCPUs (AMD EPYC), summing to 2.5 min.", "Together these used 7.0 vCPU-hours.", "These runs were for 7 cuts of its faces together."]}}